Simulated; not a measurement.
{"formula": "Au4InAl", "space_group": "C2/m", "property": "Mössbauer parameters", "of": {"nucleus": "197Au"}, "method": {"name": "r²SCAN", "program": "dft", "known_error": "Those of linear gold(I) were 11 to 38% too small, and those of square-planar gold(III) up to 1.9 mm/s off, most of all where the measured one is near zero."}, "notes": ["Spin–orbit coupling is left out, which can move the gradients at and beside Au and In. In our tests it moved some heavy elements' by next to nothing, and Bi's in Bi₂Se₃ by over half."], "structure": {"cell": {"a": 5.063, "b": 5.014, "c": 8.474, "beta": 91.65}, "sites": [["Au", "4i", 0.0264, 0, 0.3427], ["Au", "4i", 0.4862, 0, 0.8248], ["In", "2a", 0, 0, 0], ["Al", "2d", 0, 0.5, 0.5]], "relaxed_in": "r²SCAN", "starting_structure": "a calculated one from the Alexandria database"}, "values": {"sites": {"Au1": {"isomer_shift_mm_per_s": null, "quadrupole_splitting_mm_per_s": -2.1, "Vzz_1e21_V_per_m2": -19.8, "asymmetry": 0.09, "Vzz_axis": "along c (along its bonds to Au and In)"}, "Au2": {"isomer_shift_mm_per_s": null, "quadrupole_splitting_mm_per_s": -1.52, "Vzz_1e21_V_per_m2": -14.3, "asymmetry": 0.12, "Vzz_axis": "along c (along its bonds to Al and Au)"}}}, "ground_state": {"method": "r²SCAN", "program": "dft", "energy_above_hull_meV_per_atom": 48, "magnetic_order": "none"}, "notes_on_the_results": {"notes": ["The parameters are for atoms at rest. Velocities are for the γ ray of 77.3 keV. The splitting has the sign of eQVzz, for the ground level's tabulated quadrupole moment Q of +547 mb (Stone, IAEA, INDC(NDS)-0833, 2021). A site's number counts its element's sites in the structure's order.", "At Au1 the isomer shift comes out as +1.87 mm/s.", "At Au2 the isomer shift comes out as +1.77 mm/s.", "By Löwdin's projections in the DFT code, Au1's d orbitals hold 9.66 electrons, and dxy + dx²−y² − (dxz + dyz)/2 − dz² is 0.00, with z along the axis of Vzz; Au2's d orbitals hold 9.69 electrons, and dxy + dx²−y² − (dxz + dyz)/2 − dz² is +0.02, with z along the axis of Vzz. These counts move charge from anions to cations, so they compare only between sites with like neighbours, and to about 0.03 electron. A positive imbalance makes Vzz more positive, but uneven p orbitals, which aren't counted, often outweigh it.", "The isomer shift is against a source in Pt, from the density at the nucleus by a straight line that is fitted to the measured shifts of 12 sites. It misses those by nearly a fifth of their range, so the shift isn't given as a value."]}, "run_times": {"this_property": ["r²SCAN single point with electric field gradients (6 atoms, 3,584 k-points): 28 s on 16 vCPUs (Intel Xeon).", "r²SCAN single point with electric field gradients on a coarser k-mesh as a check (6 atoms, 1,690 k-points): 52 s on 4 vCPUs (Intel Xeon).", "r²SCAN single point (6 atoms, 784 k-points): 27 s on 4 vCPUs (AMD EPYC).", "Together these used 13 vCPU-minutes."]}}